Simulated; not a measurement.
{"formula": "La5NiGa2", "space_group": "Pbam", "property": "electric field gradients and quadrupole couplings", "method": {"name": "r²SCAN", "program": "our DFT code", "known_error": "In our tests on 74 crystals, 83 quadrupole couplings of various elements lay typically 10% from the measured ones, and within 25% four times in five, though small ones can be far off."}, "notes": ["The gradients are for atoms at rest. Vzz is the tensor's principal value of largest size. A coupling is the size of eQVzz/h, for the isotope's tabulated quadrupole moment Q (Stone, IAEA, INDC(NDS)-0833, 2021). A site's number counts its element's sites in the structure's order.", "The gradient at Ni is less sure than the known error says. In our repeats of gradients over 0.3 × 10²¹ V/m² that passed our other checks, our DFT code's and VASP's sizes differed by over a quarter at 17 of 48 sites of Ni and 12 of 44 of Ir, against 4% of all others.", "At La1, La2, La3 and Ni, a coarser mesh of k-points may change the gradient by up to a quarter, or by 0.04 × 10²¹ V/m² where it is small."], "structure": {"cell": {"a": 7.858, "b": 12.279, "c": 4.815}, "sites": [["La", "2a", 0, 0, 0], ["La", "4g", 0.1366, 0.2979, 0], ["La", "4h", 0.1809, 0.5801, 0.5], ["Ni", "2c", 0, 0.5, 0], ["Ga", "4h", 0.0814, 0.8366, 0.5]], "relaxed_in": "r²SCAN", "starting_structure": "a calculated one from the Alexandria database"}, "values": {"sites": {"La1": {"Vzz_1e21_V_per_m2": 19.9, "asymmetry": 0.21, "isotope": "139La", "quadrupole_coupling_size_MHz": 99.3, "highest_NQR_line_MHz": 21.2}, "La2": {"Vzz_1e21_V_per_m2": 16.6, "asymmetry": 0.03, "isotope": "139La", "quadrupole_coupling_size_MHz": 82.8, "highest_NQR_line_MHz": 17.7}, "La3": {"Vzz_1e21_V_per_m2": 8.77, "asymmetry": 0.47, "isotope": "139La", "quadrupole_coupling_size_MHz": 43.7, "highest_NQR_line_MHz": 9.15}, "Ni": {"Vzz_1e21_V_per_m2": 10.4, "asymmetry": 0.02, "isotope": "61Ni", "quadrupole_coupling_size_MHz": 40.9, "highest_NQR_line_MHz": 20.4}, "Ga": {"Vzz_1e21_V_per_m2": 1.85, "asymmetry": 0.63, "Vzz_axis": "at 87° to its shortest bond (to La)", "isotope": "69Ga", "quadrupole_coupling_size_MHz": 7.64, "highest_NQR_line_MHz": 4.07}}}, "ground_state": {"method": "r²SCAN", "program": "our DFT code", "energy_above_hull_meV_per_atom": 25, "magnetic_order": "none"}, "notes_on_the_results": {"notes": ["By Löwdin's projections, Ga's p orbital along the axis of Vzz holds 0.80 electrons, and the two across it 0.80 each on average. These counts move charge from anions to cations, so they compare only between sites with like neighbours, and to about 0.03 electron. In our tests an imbalance of under 0.2 electron followed the gradient poorly."]}, "run_times": {"this_property": ["Our DFT code, r²SCAN single point with electric field gradients, 2 runs (16 atoms): 23 s (192 k-points) and 35 s (400 k-points) on 16 vCPUs (AMD EPYC).", "Our DFT code, r²SCAN single point (16 atoms, 192 k-points): 33 s on 16 vCPUs (AMD EPYC).", "Together these used 24 vCPU-minutes."]}}